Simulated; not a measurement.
{"formula": "BaGaF5", "space_group": "P2_12_12_1", "property": "point defect", "of": {"defect": "Sn on Ga's site"}, "method": {"name": "DD-RSH-CAM supercell at one k-point, with the atoms held where r²SCAN left them after a search in PBEsol, and corrected for its size", "program": "VASP 6.6.1, with our DFT code for the band gap and the permittivities, and pydefect 0.10.1 for the correction", "known_error": "Seventeen donors' levels were 0.19 eV from measured ones on average, but the six deeper than 0.1 eV were 0.4 off and the worst 1.7."}, "notes": ["Charges from +1 to −1 were calculated, in a supercell of 112 atoms whose images lie 11.4 Å apart. There, at one mean-value k-point, away from Γ, VASP relaxed eleven defect structures with PBEsol, and then, with r²SCAN, the best at each charge that the defect held. A relaxation stops, often at its first step in the second functional, once it is predicted to gain under 4 meV more in the first or 8 meV in the second, and that gain is counted. One that runs out of steps may have up to 50 meV left. The size correction (after Kumagai and Oba) uses a static permittivity of 8.8 to 9.1 by axis.", "Only the nearest neighbours are listed, so longer bonds may be left out.", "In our tests on seven alkali halides, DD-RSH-CAM's gap was within 0.45 eV of the measured one in five, and 0.8 and 1.3 eV too wide in the two fluorides. So this gap may be too wide, and levels may lie nearer one edge or both than is given.", "The remaining notes are on the crystal's structure and ground state.", "The gap of a halide in r²SCAN is typically 25 to 35% too narrow, by our tests."], "caution": "Some of these results are doubtful; see the notes after them.", "structure": {"cell": {"a": 4.93, "b": 5.679, "c": 13.933}, "sites": [["Ba", "4a", 0.2243, 0.1561, 0.1586], ["Ga", "4a", 0.1802, 0.1428, 0.4152], ["F", "4a", 0.0158, 0.8619, 0.002], ["F", "4a", 0.0356, 0.8945, 0.4846], ["F", "4a", 0.1189, 0.648, 0.1701], ["F", "4a", 0.1612, 0.0731, 0.8295], ["F", "4a", 0.1905, 0.6018, 0.8447]], "relaxed_in": "r²SCAN", "starting_structure": "a measured one from the Crystallography Open Database"}, "values": {"host_band_gap_eV": 12.45, "stable_charges": [1, -1], "transition_levels": [{"charges": "+1/-1", "above_valence_band_eV": 8.68, "below_conduction_band_eV": 3.77}]}, "ground_state": {"method": "r²SCAN", "program": "our DFT code", "energy_above_hull_meV_per_atom": 0, "magnetic_order": "none"}, "notes_on_the_results": {"notes": ["VASP then ran DD-RSH-CAM on three of the defect's structures and on the perfect cell, with the atoms held. Those are the states that were stable in r²SCAN or might become so, and the hybrid hasn't tested any other charge. The valence-band top is the perfect cell's highest level, moved by r²SCAN's step from its k-point to the true top, and the gap of 12.5 eV is DD-RSH-CAM's by our DFT code. DD-RSH-CAM's share of exact exchange falls from 100% at short range to 43% at long range, which is the inverse of the crystal's electronic permittivity, and is half way between at 0.3 Å.", "As the Fermi level rises through the gap, the defect's charge goes from +1 to −1. (+1/−1) lies 8.68 eV above the valence-band top and 3.77 eV below the conduction-band bottom. It takes more than one electron at once (negative U), and there the charge 0 lies 0.33 eV higher.", "Counting from the valence-band top, the study from r²SCAN's energies, in HSE06's gap of 8.5 eV, has (+1/−1) at 5.75 eV. That puts (+1/−1) 2.79 eV below HSE06's conduction-band bottom.", "At a charge of +1, it has 6 F at 1.97 to 2.00 Å, where Ga had 6 F at 1.85 to 1.95 Å. At a charge of −1, it has 6 F at 2.19 to 2.53 Å, where Ga had 6 F at 1.85 to 1.95 Å, and lies 0.4 Å off the site, and one F atom has moved 0.9 Å away from the defect's site.", "At a charge of 0, DD-RSH-CAM leaves a force of 1.1 eV/Å, net of any in the perfect cell, on an atom of a localised state that misses being stable by 0.33 eV, so that state might gain up to some tenths of an eV by relaxing.", "The remaining notes are on the crystal's structure and ground state.", "Learned potentials relaxed some other structures of this formula and put them higher, and DFT didn't calculate them, so one may still be lower."]}, "run_times": {"this_property": ["Our DFT code, r²SCAN DFPT permittivity and Born charges with their ground state (28 atoms, 24 k-points, further k-points of its own for the field's response): 21 s on 16 vCPUs (AMD EPYC).", "Our DFT code, RPA@r²SCAN dielectric matrix at one q-point with its ground state (28 atoms, 2 k-points, 1,627 empty bands, 150 eV screening cutoff): 2.4 min on 16 vCPUs (Intel Xeon).", "Our DFT code, DD-RSH-CAM single point (28 atoms, 18 k-points): 2.2 min on 16 vCPUs (AMD EPYC).", "Our DFT code, DD-RSH-CAM's screened stand-in single point with band energies (28 atoms, 18 k-points, bands at 1 k-point): 2.1 min on 16 vCPUs (AMD EPYC).", "Our DFT code, r²SCAN single point (28 atoms, 24 k-points): 24 s on 4 vCPUs (AMD EPYC).", "Our DFT code, HSE06 single point with band energies (28 atoms, 18 k-points, bands at 1 k-point): 2.1 min on 16 vCPUs (AMD EPYC).", "Our DFT code, r²SCAN single point with band energies (28 atoms, 64 k-points, bands at 4 k-points): 36 s on 4 vCPUs (AMD EPYC).", "Our DFT code, r²SCAN DFPT Γ-point phonons, permittivity and Born charges with their ground state (28 atoms, 24 k-points, further k-points of its own for the field's response): 1.9 min on 16 vCPUs (AMD EPYC).", "pydefect, finite-size charge corrections, 12 runs: 2 to 4 s each on 4 vCPUs, summing to 36 s.", "Its runs, timed or not, include those on the perfect crystal, and the semilocal search for the defect's structures."]}}